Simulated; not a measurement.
{"formula": "Ca2Pt3O8", "space_group": "R-3m", "property": "point defect", "of": {"defect": "La on Ca's site"}, "method": {"name": "DD-RSH-CAM supercell at one k-point, with the atoms held where r²SCAN left them after a search in PBEsol, and corrected for its size", "program": "VASP 6.6.1, with our DFT code for the band gap and the permittivities, and pydefect 0.10.1 for the correction", "known_error": "Seventeen donors' levels were 0.19 eV from measured ones on average, but the six deeper than 0.1 eV were 0.4 off and the worst 1.7."}, "notes": ["Charges from +1 to −1 were calculated, in a supercell of 78 atoms whose images lie 10.8 Å apart. There, at one mean-value k-point, away from Γ, VASP relaxed eleven defect structures with PBEsol, and then, with r²SCAN, the best at each charge that the defect held. A relaxation stops, often at its first step in the second functional, once it is predicted to gain under 4 meV more in the first or 8 meV in the second, and that gain is counted. One that runs out of steps may have up to 50 meV left. The size correction (after Kumagai and Oba) uses a static permittivity of 7.4 to 9.5 by axis.", "Only the nearest neighbours are listed, so longer bonds may be left out.", "The remaining notes are on the crystal's structure and ground state.", "In our tests on compounds of Rh, Ir, Pd, Pt or Au with oxygen or a halogen, the gap in r²SCAN was typically 30 to 50% narrower than HSE06's, which may itself be too wide."], "caution": "Some of these results are doubtful; see the notes after them.", "structure": {"cell": {"a": 6.223, "c": 15.366}, "sites": [["Ca", "6c", 0, 0, 0.3548], ["Pt", "9d", 0.5, 0, 0.5], ["O", "6c", 0, 0, 0.1045], ["O", "18h", 0.149, 0.851, 0.2377]], "relaxed_in": "r²SCAN", "starting_structure": "a measured one from the Crystallography Open Database"}, "values": {"host_band_gap_eV": 4.17, "stable_charges": [1, 0], "further_charges_may_be_stable": true, "transition_levels": [{"charges": "+1/0", "above_valence_band_eV": 2.75, "below_conduction_band_eV": 1.42}]}, "ground_state": {"method": "r²SCAN", "program": "our DFT code", "energy_above_hull_meV_per_atom": 0, "magnetic_order": "none"}, "notes_on_the_results": {"notes": ["VASP then ran DD-RSH-CAM on three of the defect's structures and on the perfect cell, with the atoms held. Those are the states that were stable in r²SCAN or might become so, with any other spin that lay lowest in PBEsol but that neither of the two could hold, and the hybrid hasn't tested any other charge. The valence-band top is the perfect cell's highest level, moved by r²SCAN's step from its k-point to the true top, and the gap of 4.2 eV is DD-RSH-CAM's by our DFT code. These values leave out spin–orbit coupling, which widens the ground state's gap by 0.06 eV. DD-RSH-CAM's share of exact exchange falls from 100% at short range to 19% at long range, which is the inverse of the crystal's electronic permittivity, and is half way between at 0.3 Å. Where a band edge is made of d levels whose shell isn't full, DD-RSH-CAM's gap can be far too wide: by 1 to 3 eV in the monoxides from MnO to NiO (Liu et al., 2020, J. Phys.: Condens. Matter 32, 015502). In our tests it is 0.7 eV too wide in TiO₂, whose shell is empty, and in LiCoO₂, whose cobalt has no moment, it is 6.5 eV where HSE06 gives 4.2.", "As the Fermi level rises through the gap, the defect's charge goes from +1 to 0. (+1/0) lies 2.75 eV above the valence-band top and 1.42 eV below the conduction-band bottom. No negative state was found to be stable in the gap (but no starting structure put a second electron into the first one's distortion).", "Counting from the valence-band top, the study from r²SCAN's energies, in HSE06's gap of 2.9 eV, has (+1/0) at 1.94 eV. That puts (+1/0) 0.97 eV below HSE06's conduction-band bottom. That study's energy at a charge of 0 isn't plain r²SCAN's, whose self-interaction tends to spread a carrier. The trapped electron's energy is taken from its orbital, as calculated in the same structure without that carrier.", "At a charge of +1, it has 6 O at 2.31 to 2.46 Å, where Ca had 6 O at 2.29 to 2.41 Å. At a charge of 0, with one unpaired electron and 62% of the atoms' spin on one Pt, it has 6 O at 2.33 to 2.47 Å, where Ca had 6 O at 2.29 to 2.41 Å.", "At a charge of 0, DD-RSH-CAM leaves a force of 0.8 eV/Å, net of any in the perfect cell, on an atom, so that state might gain up to some tenths of an eV by relaxing. With self-interaction taken out, the study in r²SCAN traps an electron 0.97 eV from the conduction-band bottom, at a charge of 0. Methods can differ by half an eV or more on such a carrier, even on one structure.", "Where La has a partly filled d or f shell, its levels are less sure, since its structures and spins come from semilocal functionals, and a hybrid too can misplace such a shell. At a charge of −1 the extra electrons spread widely from each of the search's usual starting structures that settled in PBEsol, whose conduction band lies too low. So four distorted starting structures were relaxed again at a k-point where that band lies 0.14 eV higher. None gave a settled structure with those electrons localised in the gap. A DX centre isn't ruled out.", "The remaining notes are on the crystal's structure and ground state.", "Learned potentials relaxed some other structures of this formula and put them higher, and DFT didn't calculate them, so one may still be lower."]}, "run_times": {"this_property": ["Our DFT code, r²SCAN DFPT permittivity and Born charges with their ground state (13 atoms, 108 k-points, further k-points of its own for the field's response): 18 s on 16 vCPUs (AMD EPYC).", "Our DFT code, RPA@r²SCAN dielectric matrix at one q-point with its ground state (13 atoms, 4 k-points, 717 empty bands, 150 eV screening cutoff): 12 s on 16 vCPUs (AMD EPYC).", "Our DFT code, DD-RSH-CAM single point (13 atoms, 108 k-points): 56 s on 16 vCPUs (AMD EPYC).", "Our DFT code, DD-RSH-CAM's screened stand-in single point with band energies (13 atoms, 108 k-points, bands at 2 k-points): 75 s on 16 vCPUs (AMD EPYC).", "Our DFT code, r²SCAN single point (13 atoms, 4×4×4 k-mesh): 6 s on 4 vCPUs (AMD EPYC).", "Our DFT code, HSE06 single point with band energies (13 atoms, 108 k-points, bands at 2 k-points): 61 s on 16 vCPUs (AMD EPYC).", "Our DFT code, r²SCAN single point with band energies (13 atoms, 5×5×5 k-mesh, bands at 4 k-points): 7 s on 4 vCPUs (AMD EPYC).", "Our DFT code, r²SCAN DFPT Γ-point phonons, permittivity and Born charges with their ground state (13 atoms, 108 k-points, further k-points of its own for the field's response): 32 s on 16 vCPUs (AMD EPYC).", "pydefect, finite-size charge corrections, 21 runs: 2 to 4 s each on 4 vCPUs (AMD EPYC), summing to 54 s.", "Its runs, timed or not, include those on the perfect crystal, and the semilocal search for the defect's structures."]}}